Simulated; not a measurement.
{"formula": "MnRh3Pt", "space_group": "P2_1/m", "property": "Bader charges", "method": {"name": "r²SCAN, with Bader's analysis of the density", "program": "our DFT code", "known_error": "In our tests on over 100 crystals, our DFT code's and VASP's mean charges of an element differed by 0.01 e in the median, and by about 0.3 e at most, in perchlorates, where our DFT code's match a calculation with all the electrons."}, "notes": ["Sites are numbered by element in the order of the structure's list, and are given only where an element's atoms differ by 0.05 e or more.", "A Bader charge is not an oxidation state: in a salt it's usually smaller, and in an alloy it also counts how the atoms share the space.", "Our own script averages the atoms' charges, and gives any maximum of the density on a bond between two like atoms of a non-metal or metalloid to those atoms.", "Electrons between the atoms, as in an electride, count as an atom's unless the density has a maximum there.", "The values leave out spin–orbit coupling.", "The remaining notes are on the crystal's structure and ground state.", "r²SCAN can give a metal moments that are too large, or that the real one lacks, and can choose the wrong order."], "structure": {"cell": {"a": 6.015, "b": 3.85, "c": 6.067, "beta": 90.3}, "sites": [["Mn", "2e", 0.0534, 0.25, 0.3445], ["Rh", "2e", 0.2433, 0.25, 0.7537], ["Rh", "2e", 0.4512, 0.25, 0.1459], ["Rh", "2e", 0.8494, 0.25, 0.9567], ["Pt", "2e", 0.6603, 0.25, 0.5479]], "relaxed_in": "r²SCAN", "starting_structure": "a calculated one from the Alexandria database"}, "values": {"mean_charges_e": {"Mn": 0.9, "Rh": -0.11, "Pt": -0.56}, "charges_of_unlike_sites_e": {"Rh1": -0.15, "Rh2": -0.02, "Rh3": -0.18}, "mean_basin_volumes_Å3": {"Mn": 10.0, "Rh": 14.4, "Pt": 17.0}}, "ground_state": {"method": "r²SCAN", "program": "our DFT code", "energy_above_hull_meV_per_atom": 77, "magnetic_order": "antiferromagnetic"}, "run_times": {"this_property": ["Our DFT code, r²SCAN single point with Bader charges (20 atoms, 288 k-points, spin-polarised): 1.9 min on 16 vCPUs (Intel Xeon)."]}}